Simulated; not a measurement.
{"step": "AlBr* + H* → Al* + HBr*", "face": "γ-TiAl(110)", "about": "Part of a network of reactions for the thermal atomic layer deposition of TiAl on itself. The slab was cut from the crystal at rev-vdW-DF2's lattice (a = 2.808, c = 4.064 Å), and is 8.4 Å thick, with its lowest 57% of atoms held and Al outermost. Its indices are those of the usual four-atom cell, whose a is √2 times that one. In rev-vdW-DF2 it had the lowest surface energy, by only 1 to 3%, of 8 endings of 5 low-index faces that aren't polar, each in its smallest cell, at chemical potentials midway between those of the film's equilibria with its two neighbouring solids. In rev-vdW-DF2's tests of this slab with Cl, CO and an adatom, a finer k-mesh than the energies' moved an energy of adsorption by up to 0.02 eV (1.3%), a wider cell (where the site was the same) by 0.02 eV (1.4%), and more held layers by 0.09 eV (6.0%), where the percentages are of those energies' mean size. The film is taken to be this form of the crystal, though it may grow in another, or be amorphous. The clean slab has no moment in rev-vdW-DF2, but r²SCAN+rVV10 has a magnetic state that is 5 meV an atom lower, which isn't used.", "method": "Plane-wave PAW DFT in our DFT code. rev-vdW-DF2 made the structures and vibrations, from starts that learned potentials proposed, and r²SCAN+rVV10, optB88-vdW and RPBE are single points on those structures. optB88-vdW is close kin to rev-vdW-DF2, so their agreement shows little, and RPBE has no dispersion, so it binds large fragments too weakly. A star marks what is adsorbed. Each fragment is alone in its cell on a clean face, where a film that grows is crowded and rough. Energies are electronic, with no zero-point energy unless they say so. The slab is Al48Ti36, with its lowest 48 atoms held, in a cell of 1.37 nm² by 25 Å, with a dipole correction. Its k-mesh is 2×2 shifted for structures and 3×3 for energies, which are extrapolated from a Gaussian smearing of 0.2 eV. Each energy had a search for lower electronic states. rev-vdW-DF2's also tested for a magnet, and the other methods have spin only where it found one. Wavenumbers are with the slab held still, so by the reduced mass the stretch of a bond to one of its atoms is too low, by up to about half where that atom is much the lighter. Reactants and products are each at their lowest found, and apart, from runs that aren't among those timed here. Atoms count as bonded within 1.22 times the sum of their covalent radii plus 0.1 Å, and hollows of different stacking aren't told apart.", "search": "The learned potential PET-MAD began 36 scans and 80 guesses with the bonds half made, and refined the lowest. Another learned potential climbed from 32 copies of the lowest tops. DFT tried 2 of the lowest paths, and a lower one may exist. Moves between sites and conformers are taken to be faster than the step. One calculator jumped between all these structures, which is the likely cause of any warning on its trajectory's energy.", "known_errors": ["Against 15 barriers of small molecules on Ru, Rh, Ir and NiAl, derived from measurements (three are those of functionals that match molecular beams, one of them RPBE), the mean absolute error was 0.41 eV (46% of the mean size) in rev-vdW-DF2, 0.50 (55%) in r²SCAN+rVV10, 0.35 (39%) in optB88-vdW and 0.16 (18%) in RPBE. On average rev-vdW-DF2 put the 7 from the gas 0.56 eV (77%) too low, the 5 splittings on the surface 0.29 eV (31%) too low and the 3 recombinations 0.28 eV (22%) too high. In rev-vdW-DF2, 29 differences between them of over 0.2 eV (0.87 on average) were 58% off, and 86% had the right sign. So rev-vdW-DF2 missed our pass mark (0.2 eV and 25%, with differences under 50% off and 85% right in sign). RPBE met it. Trends between faces are barely tested. No measured case had a halogen, a precursor or a large ligand, or was on Mo or a silicide.", "In all 26 whole reactions that were checked against tabulated enthalpies (of metal halides, carbonyls and RuO₄), all four methods put the way from the gaseous precursor to the film too far uphill, by a mean 1.6 to 1.9 eV a molecule (47% to 57% of the mean size). Their spread doesn't show this error, and how it's shared among the steps is unknown.", "A random 162 steps were searched again on PET-MAD alone, about three times as hard and from another seed. In rev-vdW-DF2 its top was over 0.1 eV lower (about 14% of a typical barrier) in 24, and that much higher in 11. Only 10 of the lower ones were converged saddles that lead to the products, and those were at most 0.5 eV lower.", "As a test of the program alone, VASP made r²SCAN+rVV10 single points on the same structures for 1099 steps of smaller fragments without spin. Its barriers differed from our DFT code's by a mean 0.004 eV (0.6% of their mean size), and by at most 0.03."], "outcome": "On the lowest proposed path DFT couldn't converge this step's saddle, so the barrier is only an estimate, which may be too high or too low. The top is no stationary point: DFT relaxed it with its reacting coordinates held where PET-MAD's path was highest, and with springs on any other bond within the adsorbate that was about to part. ", "reaction_energy_eV": {"rev-vdW-DF2": 2.5, "r²SCAN+rVV10": 2.78, "optB88-vdW": 2.53, "RPBE": 2.42, "range": "0.36 eV, 14% of their mean size (0.28 eV without RPBE)", "signs": "agree"}, "in_rev-vdW-DF2": {"apart": {"AlBr*": "Al to 4 Al and 1 Ti", "H*": "H to 1 Al and 2 Ti", "Al*": "Al to 4 Al and 1 Ti", "HBr*": "no bond to the slab"}, "at_the_top": {"bonds_to_the_slab_Å": {"Al1–Ti(s)": [2.67], "Al1–Al(s)": [2.74, 2.74, 2.85, 2.86]}, "own_bonds_Å": {"Br2–H3": 1.48}, "bader_charge_e": -0.29, "bader_charges_e": {"Al1": -0.15, "Br2": -0.23, "H3": 0.1}, "work_function_eV": {"clean": 4.29, "with_it": 4.58}, "d_band_centre_of_the_bonded_atoms_when_clean_eV": 1.13, "moment_of_the_cell_μB": 0.54, "largest_move_of_a_slab_atom_Å": 0.16, "wavenumbers_cm-1": "10i 18 41 79 185 197 198 266 1988"}}, "notes": ["In RPBE the top lies below the reactants or the products, so the barrier is only the rise to the higher of those."], "doubts": ["Some of these results are doubtful; see the notes after them."], "notes_on_the_results": {"doubts": ["The top has a moment, but r²SCAN+rVV10 would make the whole slab a magnet. So that method ran without spin, and its energy includes rev-vdW-DF2's change with spin, of -0.01 eV.", "The top has a moment in RPBE that differs from rev-vdW-DF2's by over 2 μB, so that energy may include the slab's own magnetism."]}, "run_times": ["a search for a fragment's poses with the learned potential PET-MAD (86 atoms): 250 s on 16 vCPUs (Intel Xeon).", "a search for a step's saddles with the learned potential PET-MAD (87 atoms): 3,895 s on 16 vCPUs (Intel Xeon).", "rev-vdW-DF2 search for a saddle and its ends in our DFT code, with the learned potential PET-MAD choosing the steps (87 atoms): 1,754 s on 16 vCPUs (AMD EPYC).", "rev-vdW-DF2 relaxation of a slab in our DFT code (84 atoms): 24 s on 16 vCPUs (AMD EPYC).", "rev-vdW-DF2 single point on a slab in our DFT code, with a search for lower electronic states, 4 runs (84 to 87 atoms): 22 to 489 s each on 16 vCPUs (AMD EPYC).", "r²SCAN+rVV10 single point on a slab in our DFT code, with a search for lower electronic states, 2 runs (84 to 87 atoms): 85 to 443 s each on 16 vCPUs (AMD EPYC, Intel Xeon).", "optB88-vdW single point on a slab in our DFT code, with a search for lower electronic states, 2 runs (84 to 87 atoms): 35 to 485 s each on 16 vCPUs (AMD EPYC).", "RPBE single point on a slab in our DFT code, with a search for lower electronic states, 2 runs (84 to 87 atoms): 26 to 289 s each on 16 vCPUs (AMD EPYC).", "searches for saddles and their ends with a learned potential, and not DFT (87 atoms): 20 s on one shared H100.", "rev-vdW-DF2 force constants of an adsorbate by finite differences in our DFT code (87 atoms): 193 s on 16 vCPUs (AMD EPYC)."]}